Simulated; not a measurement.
{"material": "amorphous Sr₀.₆Ti₀.₄O₁.₄ on GaN", "family": "amorphous insulators on GaN and silicon carbide", "design": {"channel": "GaN", "host": "Sr", "guest": "Ti", "share": 0.4, "nitrogen": 0}, "what": "band alignment of amorphous Sr₀.₆Ti₀.₄O₁.₄ on GaN(0001)", "method": "The line-up is the mean of 10 stacks in r²SCAN, and the insulator's edges are the median of 6 vibrating cells in dielectric-dependent PBE0. All were quenched with the learned potential PET-MAD. The channel's edges are HSE06's, with spin–orbit coupling. The code is our DFT code, but for the channel's lattice and spin–orbit shift and the permittivity, which are VASP's. The interfaces are abrupt, with no interlayer. A stack has a gap if r²SCAN gives it over 0.3 eV at its one k-point. The others are averaged in, and the barriers are unsound if they are the majority. The optical permittivity is from r²SCAN in VASP.", "check_against_measurements": {"summary": "Barriers for holes were compared with 18 photoemission values from three groups, mostly of simple oxides on GaN. A change of insulator within one group's values was 0.63 eV off, against 1.03 eV for predicting no change, but among the metal oxides alone it was hardly better than predicting no change. Barriers for electrons failed the same check (1.6 eV off, no better than no change), and oxynitrides, the interface's own dipole and the other properties are unchecked.", "properties": {"barrier for holes": {"bar": "missed, with an error in a change of 0.63 eV, where 0.5 was allowed and predicting no change gives 1.03", "least_change_taken_as_resolved": "0.65 eV"}}, "failed": {"barrier for electrons": "an error in a change of 1.63 eV, against a bar of 0.50 and 1.60 for predicting no change"}}, "known_limit": "Against 12 measured cases on GaN and SiC, ten of this method's conduction edges were within about 0.8 eV, as often high as low. MgO's was about 3 eV too low, and that of an oxide of Al and Ti 1.5 eV too high. So a change in the barrier for electrons between insulators was no better than predicting none.", "caveats": ["By our own rule, a cell is partly crystallised if its cations' strongest Bragg peak is over half a perfect crystal's. Glassy ones have 0.15 to 0.4 of it, and some lie between.", "The hybrid's gaps of these glasses can miss those of real films by about 2 eV either way. Silica's is 9.9 eV against a measured 8.9 (Afanas'ev and Stesmans, 2000), and MgO's barriers on GaN are 2.3 eV for holes and 0.1 for electrons, against a measured 1.2 and 2.8 (Supardan and colleagues, 2019)."], "percent_of_stacks_with_a_gap": 100.0, "channel_gap_ev": 3.154, "values": {"electron_barrier_ev": 1.812, "hole_barrier_ev": 0.871, "insulator_gap_ev": 5.837, "density_g_cm3": 3.907, "optical_permittivity": 3.289}, "standard_errors_of_sampling": {"electron_barrier_ev": 0.148, "hole_barrier_ev": 0.176, "insulator_gap_ev": 0.135, "density_g_cm3": 0.054, "optical_permittivity": 0.045}, "partly_crystallised_but_counted_with_the_rest": {"stacks": "0 of 10", "cells_of_the_glass": "0 of 6"}, "definitions": "The barrier for holes is the channel's valence edge less the insulator's, and that for electrons is the insulator's conduction edge less the channel's. By our own rule, the glass's valence edge passes over one filled level for every 20 anions, which in oxides usually puts it 0.2 to 0.7 eV under the highest, and with nitrogen can put it further. Its conduction edge passes over up to as many empty levels that are spread over fewer than ten atoms.", "run_times": ["r²SCAN and HSE06 on the channel's crystal in our DFT code (4 atoms): 11 s on 16 vCPUs (Intel Xeon).", "melt, quench and vibrations of the glass with PET-MAD, 6 runs (103 atoms): 1,849 to 2,406 s each on 4 vCPUs (AMD EPYC).", "r²SCAN relaxation of the glass in our DFT code, 6 runs (103 atoms): 170 to 1,278 s each on 16 vCPUs (AMD EPYC, Intel Xeon).", "levels of the glass in our DFT code, once with HSE06 and twice with dielectric-dependent PBE0, 6 runs (103 atoms): 339 to 687 s each on 16 vCPUs (AMD EPYC, Intel Xeon).", "melt and quench of the insulator on the channel with PET-MAD, 10 runs (285 atoms): 785 to 4,150 s each on 16 vCPUs (AMD EPYC, Intel Xeon).", "r²SCAN relaxation of the stack in our DFT code, 10 runs (375 atoms): 524 to 1,068 s each on 16 vCPUs (AMD EPYC, Intel Xeon)."]}